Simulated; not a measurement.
{"formula": "CaFeNiGe2", "space_group": "I-4m2", "property": "plasma frequency and Fermi velocity", "method": {"name": "r²SCAN", "program": "The DFT code and BoltzTraP2 26.3.1", "known_error": "In our tests on 28 metals, its plasma frequencies missed the measured ones by 13% in the median and were mostly too high, most of all in the magnets Fe and FeSn, at 1.7 and 2.6 times the measured."}, "notes": ["BoltzTraP2 interpolated the bands from 135 irreducible k-points. The sums over the Fermi surface are at 300 K, without spin–orbit coupling. The plasma frequency is Drude's, unscreened. All electrons are taken to have one mean free path λ, which isn't calculated. Correlations that make electrons heavier are left out.", "These are the figures of the magnetic order that is given, and can change much with that order.", "The remaining notes are on the crystal's structure and ground state.", "r²SCAN puts the magnetic metals Cr, Fe and Co too low in energy beside many of their compounds, so one that has been made can seem unstable, most of all where that element is among its competing phases.", "r²SCAN can give a metal moments that are too large, or that the real one lacks, and can choose the wrong order."], "values": {"plasma_frequency_eV": 3.21, "rms_fermi_velocity_1e5_m_per_s": 3.82, "resistivity_times_mean_free_path_1e-16_ohm_m2": 18.8, "lowest_plasma_frequency_eV": 1.1, "highest_plasma_frequency_eV": 3.86, "resistivity_times_mean_free_path_along_best_axis_1e-16_ohm_m2": 13.2, "resistivity_times_mean_free_path_along_worst_axis_1e-16_ohm_m2": 127}, "structure": {"cell": {"a": 4.038, "c": 10.342}, "sites": [["Ca", "2a", 0, 0, 0], ["Fe", "2c", 0, 0.5, 0.25], ["Ni", "2d", 0, 0.5, 0.75], ["Ge", "4e", 0, 0, 0.373]], "relaxed_in": "r²SCAN", "starting_structure": "a calculated one from the Alexandria database"}, "ground_state": {"method": "r²SCAN", "program": "dft", "energy_above_hull_meV_per_atom": 46, "magnetic_order": "antiferromagnetic"}, "notes_on_the_results": {"notes": ["The plasma frequency is 3.86 eV in the ab plane and 1.10 along c, with a root mean square of 3.21. On their own k-mesh, these sums have 0.46 states per eV and atom at the Fermi level.", "The resistivity times λ is 13.2 × 10⁻¹⁶ Ω m² in the ab plane and 127 along c, with a harmonic mean of 18.8."]}, "run_times": {"this_property": ["r²SCAN single point with band energies, 3 runs (10 atoms, 576 k-points, spin-polarised): from 25 s (bands at 56 k-points) to 48 s (bands at 320 k-points) on 16 vCPUs (AMD EPYC), summing to 1.7 min.", "BoltzTraP2, band interpolation and Boltzmann transport, 2 runs (10 atoms, 14 bands): 4 s (56 irreducible k-points) and 5 s (135 irreducible k-points) on 4 vCPUs (AMD EPYC).", "Together these used 28 vCPU-minutes."]}}